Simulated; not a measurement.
{"formula": "Gd(OH)2I", "space_group": "P2_1/m", "property": "refractive index and optical absorption", "method": {"name": "r²SCAN+rVV10 by independent particles, moved to HSE06's gap, without excitons, local fields, phonons or spin–orbit coupling", "program": "dft", "known_error": "We have no test on magnets, and in our tests on 54 other crystals with direct gaps over 1.2 eV, it missed the refractive index measured below the gap by 3% on average."}, "notes": ["In a magnet one shift for all transitions is crude, and those within an ion's own shell, which colour many such crystals, are missing. Local fields would lower the index and the absorption most for light polarised perpendicular to its layers. In our tests on four layered semiconductors, that index less the one within the layers was 0.2 to 0.6 too high, so a large birefringence may be half the real one, and a small one many times too small or of the wrong sign. If p, d or f levels of I form a band edge, spin–orbit coupling mixes them, which can brighten a weak or forbidden transition, though not one that parity forbids, and can shrink the spread between polarisations. r²SCAN+rVV10 misplaces the f levels of Gd, so the transitions from or to them are unreliable.", "Spin–orbit coupling, which is left out, narrows the band gap by an estimated 0.38 eV, and may move the onsets by as much.", "The onsets share the error of HSE06's gap. In our tests on 150 semiconductors to which it gave 1 to 4 eV, HSE06 missed the measured gap by 0.3 eV on average, and was up to about 1 eV too narrow in ionic ones.", "The remaining notes are on the crystal's structure and ground state.", "The gap in r²SCAN+rVV10 is typically 20 to 30% too narrow, by our tests.", "With spin–orbit coupling a gap in r²SCAN+rVV10 is usually too narrow, so it needn't be nearer the real one than the gap without.", "r²SCAN+rVV10 can choose the wrong magnetic order, or give one to a crystal that really has none."], "structure": {"cell": {"a": 6.342, "b": 3.86, "c": 7.448, "beta": 109.44}, "sites": [["Gd", "2e", 0.2081, 0.25, 0.3997], ["O", "2e", 0.0555, 0.25, 0.6468], ["O", "2e", 0.6071, 0.25, 0.4314], ["H", "2e", 0.1591, 0.25, 0.7764], ["H", "2e", 0.612, 0.25, 0.3028], ["I", "2e", 0.7198, 0.25, 0.9248]], "relaxed_in": "r²SCAN+rVV10", "starting_structure": "a calculated one, made by putting other elements into a structure from the Materials Project or the Crystallography Open Database and relaxing it with the learned potential PET-OMat"}, "values": {"refractive_index_at_long_wavelengths": 2.03, "electronic_permittivity": 4.13, "refractive_index_at_589_nm": 2.08, "refractive_index_at_589_nm_by_polarisation": {"nearly perpendicular to the bc plane": 2.03, "along b": 2.1, "at 5° from c": 2.12}, "birefringence_at_long_wavelengths": 0.092, "birefringence_at_589_nm": 0.098, "abbe_number": 29, "onset_of_direct_absorption_at_1_per_μm_eV": 3.9, "onset_above_band_gap_eV": 0.15, "onset_of_direct_absorption_at_10_per_μm_eV": 5.28, "direct_absorption_at_589_nm_per_μm": 0, "efficiency_of_an_ideal_solar_cell_0.5_μm_thick_by_direct_absorption_percent": 0.1}, "ground_state": {"method": "r²SCAN+rVV10", "program": "dft", "energy_above_hull_meV_per_atom": 0, "magnetic_order": "antiferromagnetic"}, "notes_on_the_results": {"notes": ["Every transition is moved up by 1.17 eV, which makes the least direct gap 3.75 eV, as in HSE06. That is also its band gap.", "The transition across r²SCAN+rVV10's least direct gap is forbidden or nearly so: its Kane energy 2|p|²/m is under 0.01 eV. The first transition at that point whose mean Kane energy is 1 eV or more lies 1.35 eV higher.", "Some polarisation reaches 1 per μm at 3.86 eV, and at 4.05 eV all of them do, a spread of 0.20 eV. The first polarisation lies at 7° from b and the last at 39° from a, 84° apart.", "Up to 11 eV, the mean ε₂, smoothed by 0.1 eV, has a peak of 6.3 at 7.4 eV."]}, "run_times": {"this_property": ["HSE06 single point with band energies (24 atoms, 30 k-points, bands at 7 k-points, spin-polarised): 99 s on 16 vCPUs (Intel Xeon).", "r²SCAN+rVV10 single point with independent-particle optics (24 atoms, 120 k-points, 60-point k-mesh for the optics, 220 bands, k·p interpolation between the k-points, spin-polarised): 2.8 min on 16 vCPUs (Intel Xeon).", "r²SCAN+rVV10 single point with independent-particle optics (24 atoms, 120 k-points, 1 k-point for the optics, 87 empty bands, spin-polarised): 93 s on 16 vCPUs (Intel Xeon).", "Together these used 96 vCPU-minutes."]}}